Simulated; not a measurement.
{"formula": "SrTbAuTe3", "space_group": "Cmcm", "property": "Mössbauer parameters", "of": {"nucleus": "197Au"}, "method": {"name": "r²SCAN+rVV10", "program": "our DFT code", "known_error": "Those of linear gold(I) were 11 to 38% too small, and those of square-planar gold(III) up to 1.9 mm/s off, most of all where the measured one is near zero."}, "notes": ["Spin–orbit coupling is left out, which can move the gradients at and beside Au and Te. In our tests it moved some heavy elements' by next to nothing, and Bi's in Bi₂Se₃ by over half.", "The remaining notes are on the crystal's structure and ground state.", "Tb is calculated as trivalent, with its 4f electrons held in the core, so their moment and levels are left out. Its PAW file is pslibrary's, regenerated with an added f projector that was set by agreement with VASP.", "Without spin–orbit coupling, a narrow gap in r²SCAN+rVV10 of a compound of Sb, Te, Hg or Tl can be too wide as well as too narrow.", "With spin–orbit coupling a gap in r²SCAN+rVV10 is usually too narrow, so it needn't be nearer the real one than the gap without.", "The ground state's values with spin–orbit coupling are our DFT code's without it, plus the changes that VASP finds in r²SCAN, since our DFT code can't add it with our PAW files that hold 4f electrons in the core."], "caution": "The crystal's structure or ground state is in some doubt; see the notes after the results.", "values": {"sites": {"Au": {"isomer_shift_mm_per_s": null, "quadrupole_splitting_mm_per_s": 0.71, "Vzz_1e21_V_per_m2": 6.22, "asymmetry": 0.66, "Vzz_axis": "along a"}}}, "structure": {"cell": {"a": 4.355, "b": 14.645, "c": 11.342}, "sites": [["Sr", "4c", 0, 0.2363, 0.25], ["Tb", "4a", 0, 0, 0], ["Au", "4c", 0, 0.5327, 0.25], ["Te", "4c", 0, 0.9117, 0.25], ["Te", "8f", 0, 0.3555, 0.5552]], "relaxed_in": "r²SCAN+rVV10", "starting_structure": "a calculated one from the Alexandria database"}, "ground_state": {"method": "r²SCAN+rVV10", "program": "our DFT code", "energy_above_hull_meV_per_atom": 10, "magnetic_order_without_4f_moments": "none"}, "notes_on_the_results": {"notes": ["The parameters are for atoms at rest. Velocities are for the γ ray of 77.3 keV. The splitting has the sign of eQVzz, for the ground level's tabulated quadrupole moment Q of +547 mb (Stone, IAEA, INDC(NDS)-0833, 2021).", "At Au the isomer shift comes out as −0.49 mm/s.", "By Löwdin's projections in our DFT code, Au's d orbitals hold 9.76 electrons, and dxy + dx²−y² − (dxz + dyz)/2 − dz² is −0.01, with z along the axis of Vzz. These counts move charge from anions to cations, so they compare only between sites with like neighbours, and to about 0.03 electron. A positive imbalance makes Vzz more positive, but uneven p orbitals, which aren't counted, often outweigh it.", "The isomer shift is against a source in Pt, from the density at the nucleus by a straight line that is fitted to the measured shifts of 12 sites. It misses those by nearly a fifth of their range, so the shift isn't given as a value. Any hyperfine field from the 4f moments of Tb is left out.", "The remaining notes are on the crystal's structure and ground state.", "The ground state's band edges weren't searched for again with spin–orbit coupling, so its gap with that may be too wide."]}, "run_times": {"this_property": ["Our DFT code, r²SCAN+rVV10 single point with electric field gradients (12 atoms, 120 k-points): 29 s on 4 vCPUs (Intel Xeon).", "Our DFT code, r²SCAN+rVV10 single point (12 atoms, 120 k-points): 22 s on 4 vCPUs (AMD EPYC).", "Together these used 3.4 vCPU-minutes."]}}